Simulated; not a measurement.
{"formula": "PuH2Cl6", "space_group": "C2/c", "property": "effective masses", "method": {"name": "r²SCAN+rVV10 without spin–orbit coupling or phonons, as the bare bands' conductivity masses, averaged over each edge's carriers at 300 K", "program": "The DFT code and BoltzTraP2 26.3.1"}, "notes": ["A carrier's mass is the harmonic mean over directions.", "The distance to the next band is the least at one k-point, among the states within 0.1 eV of the edge.", "A density-of-states mass is that of one band with both spins which would hold as many carriers.", "The moments are held in their order, which a real crystal may have lost at 300 K. Another order, even of nearly the same energy, can halve or double a heavy mass.", "Values are capped at 50 mₑ. A heavier mass is only rough, and the interpolation's noise can make it far too light.", "In reality an actinide's 5f bands are much changed by spin–orbit coupling and by correlation, which are left out, so the figures for any edge that is made of them are only a rough guide.", "Coordinates of k are in the reciprocal axes of the conventional cell.", "The remaining notes are on the crystal's structure and ground state.", "A partly filled 5f shell has several states in r²SCAN, and a calculation can end in one that is up to 0.1 eV per atom above the lowest, with another gap and another ranking of the magnetic orders.", "r²SCAN puts the filled 5f levels of plutonium too high and the empty ones too low, so the real gap may be much wider than r²SCAN's, as it was by 1.5 to 2 eV in our tests of three dioxides.", "r²SCAN+rVV10 can choose the wrong magnetic order, or give one to a crystal that really has none."], "caution": "Some of these results are doubtful; see the notes after them.", "structure": {"cell": {"a": 12.373, "b": 11.056, "c": 6.653, "beta": 98.67}, "sites": [["Pu", "4e", 0, 0.1093, 0.25], ["H", "8f", 0.1217, 0.4643, 0.7863], ["Cl", "8f", 0.1164, 0.0731, 0.615], ["Cl", "8f", 0.1272, 0.2583, 0.1344], ["Cl", "8f", 0.1297, 0.4111, 0.6163]], "relaxed_in": "r²SCAN+rVV10", "starting_structure": "a calculated one from the Alexandria database"}, "values": {"electron_mass_mₑ": 34, "electron_masses_by_direction_mₑ": {"at 8° from c": 15, "at 8° from the normal to the bc plane": "over 50", "along b": "over 50"}, "electron_density_of_states_mass_mₑ": 9.9, "effective_density_of_conduction_states_at_300_K_per_cm3": 7.8e+20, "conduction_bottom_at": "Γ", "distance_to_the_next_conduction_band_of_its_spin_eV": 0.0, "distance_to_the_conduction_bottom_of_the_other_spin_eV": 1.13, "hole_mass_mₑ": 14, "hole_masses_by_direction_mₑ": {"at 4° from [10−1]": 6.4, "along b": 32, "at 30° from the normal to the ab plane": 33}, "hole_density_of_states_mass_mₑ": 8.0, "effective_density_of_valence_states_at_300_K_per_cm3": 5.7e+20, "valence_top_at": "zone-boundary point k = (1, 0, 0)", "distance_to_the_next_valence_band_of_its_spin_eV": 0.0, "distance_to_the_valence_top_of_the_other_spin_eV": 0.34}, "ground_state": {"method": "r²SCAN+rVV10", "program": "dft", "energy_above_hull_meV_per_atom": 58, "magnetic_order": "ferromagnetic", "kind_of_order_is_decided_in_this_method": false}, "notes_on_the_results": {"notes": ["Electrons, whose edge lies at Γ: 15.0 mₑ at 8° from c, 92 at 8° from the normal to the bc plane and 100 along b, with a harmonic mean of 34.5. Their density-of-states mass, that of one band with both spins which would hold as many carriers as all their valleys do, is 9.93 mₑ. At the edge's own wavevector, the next band of its spin lies 0.26 eV higher. Among the states within 0.1 eV of the edge, that vertical distance falls to zero. The other spin's edge lies about 1.13 eV higher.", "HSE06 puts the valence top at zone-boundary point k = (1, 0, −0.5), so the holes' masses may differ from these.", "The gap of these bands, 1.03 eV, is well under HSE06's, 2.35, so their edges may be other states than the real ones, or have other shapes.", "The remaining notes are on the crystal's structure and ground state.", "The ground state's moments on plutonium are the spins alone, without the orbital moments that spin–orbit coupling brings. The real moments on plutonium, and their order, may be quite different, or they may vanish.", "The magnetic order is undecided, since the lowest states are too close to rank with confidence.", "The magnetic order is in doubt, since the runs that ranked the orders may have filled the orbitals differently."], "on_the_method": {"known_error": "We have no test on magnets or on bands as narrow as its electrons' and holes', whose masses depend strongly on the functional, and whose real carriers often hop as small polarons."}}, "run_times": {"this_property": ["r²SCAN+rVV10 single point with band energies, 5 runs (18 atoms, 90 k-points, spin-polarised): from 2.1 min (bands at 44 k-points) to 3.1 min (bands at 320 k-points) on 16 vCPUs (Intel Xeon), summing to 13 min.", "BoltzTraP2, band interpolation and Boltzmann transport (18 atoms, 16 bands, 349 irreducible k-points): 7 s on 4 vCPUs (AMD EPYC).", "Together these used 3.4 vCPU-hours."]}}